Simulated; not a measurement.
{"material": "CdCl₂ on HfSe₂, antiparallel", "series": ["One layer on HfSe₂, antiparallel, on a common lattice: the upper layer changes", "CdCl₂ on one layer, antiparallel, on a common lattice: the lower layer changes"], "method": "Plane-wave PAW DFT in VASP, with static nuclei and a dipole correction, for a free-standing stack. It's relaxed in r²SCAN+rVV10 at 380 eV and 12×12 k-points, and again in each of rev-vdW-DF2, optB86b-vdW and LDA, on that method's own lattice. The layers are strained to one lattice, at which their tensions cancel, so there is no moiré. HSE06-D3(BJ) gives single points on the r²SCAN+rVV10 structures, at 350 eV and 9×9 k-points. The RPA is a single point on PBEsol's orbitals at the r²SCAN+rVV10 structures, at 350 eV and 6×6 k-points in a cell 21 Å high, extrapolated from a response of up to 150 eV, without its long-wave term. Levels are generalised Kohn–Sham ones, on the mesh and the lines of symmetry, or for HSE06 on its mesh and at the main method's edges and valleys. Spin–orbit coupling is left out unless it's named, and starts with spin were tried in r²SCAN+rVV10. Each layer's type of structure is assumed, and it may never have been made in that form. The whole upper layer is shifted along the cell's long diagonal, and at each shift only its mean place in the plane is held. Each stacking keeps its symmetry, which in the hollows is threefold. Barriers and stresses are read from a Fourier series through those energies and slopes. Real bilayers switch by moving their walls, so the barrier gives no coercive field. The FFT grids are set by hand, so that compared runs share them, and VASP warns wherever one is under its accurate size.", "definitions": "In the eclipsed stacking the facing anions lie over each other, and the hollow ones are a third and two thirds of the cell's long diagonal from it. A stacking's letters are its planes' sites from the bottom, with capitals for the anions and a space between layers. Two layers are parallel if the sites run the same way from the first plane of each to its second. The binding energy is against the layers alone on the same lattice, per area of one interface, and a spacing is between the facing planes of atoms. The potential's step is the electrostatic potential in the vacuum above less that below, and so is positive where the dipole points up. An electron's vacuum level is that much higher below than above. The polarisation is the dipole per area, which is ε₀ times the step. The moved electrons are those that cross the middle of a gap as the layers are put together.", "known_errors": ["Against measurements, r²SCAN+rVV10's mean absolute error, as a share of their mean, is 16% for the steps of BN's and four dichalcogenides' parallel stacks of 2 to 6 layers (chiefly Wang et al., arXiv:2108.07659, and Cao et al., arXiv:2407.20303; 14 values, mostly too low; 18% in changes between like cases, with 13 of 16 the right way; mark met); 2.8% for a BN bilayer's steps up to 1.7 GPa (arXiv:2609.30491; 5 values, mostly too high; 13% in changes between like cases, with 10 of 10 the right way; mark met); 6% for the splittings at K between the layers of WSe₂ (2 values; 36% in changes between like cases, with 1 of 1 the right way; mark met); 7% for bilayers' shear modes (10 values, mostly too low; 29% in changes between like cases, with 4 of 4 the right way; mark met); 6% for their breathing modes (7 values, mostly too low; 48% in changes between like cases, with 5 of 5 the right way; mark met); 51% for a shear wall's width in WS₂ (Weston et al., arXiv:1911.12664, who don't define it; 1 value, too high; mark missed); 0.3% for hexagonal layers' lattice constants, against their bulk crystals' (11 values, mostly too high; 2.2% in changes between like cases, with 53 of 53 the right way; mark met); 1.6% for the distances between layers' middles, against their bulk crystals' (13 values, mostly too high; 3.4% in changes between like cases, with 67 of 67 the right way; mark met). The marks are our own, and were set beforehand.", "Barriers and binding energies weren't checked against measurements. In an early sample of these bilayers, the bridge's energy differs from the RPA's by 6% (40 cases, and 30% at worst) in r²SCAN+rVV10, and by 77% (40 cases, mostly above, and 124% at worst) in HSE06-D3(BJ). Neither the RPA nor HSE06-D3(BJ) has its own spacings, on which that energy depends steeply.", "The LDA has no long-range dispersion. Its binding energies in an early sample of bilayers differ from r²SCAN+rVV10's by 34% (144 cases, mostly below, and 50% at worst).", "In an early sample, Quantum ESPRESSO differs from VASP by 7% (47 cases, mostly below, and at worst −9.9 against +1.9 mV) in the step, and 11% (56 cases, mostly below, and 18% at worst) in the bridge's energy. Each such percentage is the sum of the differences' sizes over the sum of the values'. A later case can differ by more than the sample's worst.", "A Janus layer's own step differs between the codes through Quantum ESPRESSO's potentials, which were made for PBE. In one MoSSe layer its step is 11% under VASP's with PseudoDojo's and 5% over with SG15's, while harder potentials move VASP's by under 2%.", "Band edges and gaps weren't checked against measurements. These methods' gaps, HSE06's included, are usually under a free layer's quasiparticle gap."], "layers_from_the_bottom": [{"layer": "HfSe₂", "structure": "octahedral (T)", "r²SCAN+rVV10": {"own_lattice_constant_A": 3.748, "strain_percent": 0.54, "size_of_its_own_step_V": 0.0}}, {"layer": "CdCl₂", "structure": "octahedral (T)", "r²SCAN+rVV10": {"own_lattice_constant_A": 3.812, "strain_percent": -1.15, "size_of_its_own_step_V": 0.0}}], "symmetry": "The two hollow stackings aren't related by symmetry, so they can differ in energy, and their dipoles needn't be opposite.", "lattice_constant_A": {"r²SCAN+rVV10": 3.769, "rev-vdW-DF2": 3.766, "optB86b-vdW": 3.757, "LDA": 3.698}, "binding_energy_in_the_lower_hollow_meV_per_A2": {"r²SCAN+rVV10": 13.84, "LDA": 8.89}, "stackings": {"first hollow": {"sites": "AbC AcB", "spacing_A": {"r²SCAN+rVV10": 3.097, "rev-vdW-DF2": 3.059, "optB86b-vdW": 3.06, "LDA": 2.923}, "potential's_step_mV": {"r²SCAN+rVV10": 51.9, "rev-vdW-DF2": 57.0, "optB86b-vdW": 59.8, "LDA": 89.5, "HSE06-D3(BJ)": 42.7}, "upward_force_left_on_the_upper_layer_eV_per_A_per_cell": {"HSE06-D3(BJ)": -0.062}, "electrons_moved_up_1e12_per_cm2": {"r²SCAN+rVV10": [-1.29]}, "shear_mode_of_rigid_layers_per_cm": {"r²SCAN+rVV10": 15.0, "rev-vdW-DF2": 14.7, "optB86b-vdW": 14.8, "LDA": 15.6}, "breathing_mode_of_rigid_layers_per_cm": {"r²SCAN+rVV10": 29.5, "rev-vdW-DF2": 29.4, "optB86b-vdW": 29.6, "LDA": 31.0}, "gap_eV": {"r²SCAN+rVV10": 1.008, "rev-vdW-DF2": 0.605, "rev-vdW-DF2 with spin–orbit coupling": 0.417, "optB86b-vdW": 0.59, "LDA": 0.382, "HSE06": 1.363}, "valence_and_conduction_edges_against_the_vacuum_above_eV": {"r²SCAN+rVV10": [-5.909, -4.9], "rev-vdW-DF2": [-5.693, -5.089], "rev-vdW-DF2 with spin–orbit coupling": [-5.503, -5.086], "optB86b-vdW": [-5.638, -5.048], "LDA": [-5.548, -5.166], "HSE06": [-6.115, -4.751]}, "their_places": {"r²SCAN+rVV10": ["Γ, with 100% and 0% on the layers from the bottom", "M, with 100% and 0% on the layers from the bottom"], "rev-vdW-DF2 with spin–orbit coupling": ["Γ, with 100% and 0% on the layers from the bottom", "M, with 100% and 0% on the layers from the bottom"], "HSE06": ["Γ, with 100% and 0% on the layers from the bottom", "M, with 100% and 0% on the layers from the bottom"]}}, "second hollow": {"sites": "AbC BaC", "energy_over_the_first_hollow_meV_per_cell": {"r²SCAN+rVV10": 7.86, "optB86b-vdW": 8.05, "LDA": 11.72, "HSE06-D3(BJ)": 9.38, "RPA@PBEsol": 6.03}, "spacing_A": {"r²SCAN+rVV10": 3.155, "rev-vdW-DF2": 3.109, "optB86b-vdW": 3.109, "LDA": 2.995}, "potential's_step_mV": {"r²SCAN+rVV10": 38.0, "rev-vdW-DF2": 25.1, "optB86b-vdW": 28.5, "LDA": 37.4, "HSE06-D3(BJ)": 34.1}, "upward_force_left_on_the_upper_layer_eV_per_A_per_cell": {"HSE06-D3(BJ)": -0.065}, "electrons_moved_up_1e12_per_cm2": {"r²SCAN+rVV10": [-0.85]}, "shear_mode_of_rigid_layers_per_cm": {"r²SCAN+rVV10": 12.7, "rev-vdW-DF2": 12.4, "optB86b-vdW": 12.6, "LDA": 12.0}, "breathing_mode_of_rigid_layers_per_cm": {"r²SCAN+rVV10": 28.8, "rev-vdW-DF2": 28.9, "optB86b-vdW": 29.2, "LDA": 29.6}, "gap_eV": {"r²SCAN+rVV10": 1.003, "rev-vdW-DF2": 0.597, "rev-vdW-DF2 with spin–orbit coupling": 0.41, "optB86b-vdW": 0.582, "LDA": 0.37, "HSE06": 1.359}, "valence_and_conduction_edges_against_the_vacuum_above_eV": {"r²SCAN+rVV10": [-5.916, -4.913], "rev-vdW-DF2": [-5.717, -5.12], "rev-vdW-DF2 with spin–orbit coupling": [-5.527, -5.117], "optB86b-vdW": [-5.661, -5.079], "LDA": [-5.588, -5.218], "HSE06": [-6.117, -4.758]}, "their_places": {"r²SCAN+rVV10": ["Γ, with 100% and 0% on the layers from the bottom", "M, with 100% and 0% on the layers from the bottom"], "rev-vdW-DF2 with spin–orbit coupling": ["Γ, with 100% and 0% on the layers from the bottom", "M, with 100% and 0% on the layers from the bottom"], "HSE06": ["Γ, with 100% and 0% on the layers from the bottom", "M, with 100% and 0% on the layers from the bottom"]}}, "bridge": {"sites": "midway between the hollows", "energy_over_the_first_hollow_meV_per_cell": {"r²SCAN+rVV10": 16.64, "LDA": 17.44, "HSE06-D3(BJ)": 21.68, "RPA@PBEsol": 13.89}, "spacing_A": {"r²SCAN+rVV10": 3.225, "LDA": 3.071}, "potential's_step_mV": {"r²SCAN+rVV10": 51.2, "LDA": 74.4, "HSE06-D3(BJ)": 45.3}, "upward_force_left_on_the_upper_layer_eV_per_A_per_cell": {"HSE06-D3(BJ)": -0.061}}, "eclipsed": {"sites": "AbC CbA", "energy_over_the_first_hollow_meV_per_cell": {"r²SCAN+rVV10": 64.76, "optB86b-vdW": 65.73, "LDA": 53.71, "HSE06-D3(BJ)": 90.65}, "spacing_A": {"r²SCAN+rVV10": 3.718, "rev-vdW-DF2": 3.64, "optB86b-vdW": 3.631, "LDA": 3.56}, "potential's_step_mV": {"r²SCAN+rVV10": 61.8, "rev-vdW-DF2": 68.6, "optB86b-vdW": 73.4, "LDA": 88.5, "HSE06-D3(BJ)": 59.5}, "upward_force_left_on_the_upper_layer_eV_per_A_per_cell": {"HSE06-D3(BJ)": -0.06}}}, "sliding_between_the_hollows": {"change_in_the_step_from_the_first_to_the_second_mV": {"r²SCAN+rVV10": -14.0, "rev-vdW-DF2": -31.9, "optB86b-vdW": -31.3, "LDA": -52.0, "HSE06-D3(BJ)": -8.7}, "half_the_change_in_polarisation_pC_per_m": {"r²SCAN+rVV10": 0.062, "rev-vdW-DF2": 0.141, "optB86b-vdW": 0.138, "LDA": 0.23, "HSE06-D3(BJ)": 0.038}, "methods_agree_on_that_change's_sign": "yes", "methods_agree_on_the_lower_hollow": "yes", "barrier_from_the_lower_hollow_meV_per_cell": {"r²SCAN+rVV10": 16.85, "LDA": 18.02}, "barrier_from_the_lower_hollow_meV_per_A2": {"r²SCAN+rVV10": 1.369, "LDA": 1.521}, "barrier_from_the_higher_hollow_meV_per_cell": {"r²SCAN+rVV10": 8.99, "LDA": 6.3}, "largest_shear_stress_out_of_the_lower_hollow_MPa": {"r²SCAN+rVV10": 296.0, "optB86b-vdW": 296.0, "LDA": 323.0}}, "r²SCAN+rVV10_along_the_long_diagonal": {"shift_from_the_eclipsed_stacking_A": [0.0, 1.088, 2.176, 2.72, 3.264, 3.808, 4.352, 5.44], "energy_meV_per_cell": [64.76, 41.81, 0.0, 8.79, 16.64, 13.6, 7.86, 42.82], "spacing_A": [3.718, 3.46, 3.097, 3.166, 3.225, 3.203, 3.155, 3.471], "potential's_step_mV": [61.8, 62.5, 51.9, 54.3, 51.2, 43.3, 38.0, 58.8]}, "r²SCAN+rVV10_structure_in_the_first_hollow": {"cell_A": [[3.2638, -1.8844, 0.0], [3.2638, 1.8844, 0.0], [0.0, 0.0, 24.0]], "fractional_positions": {"Se": "0.0000 0.0000 0.3095; 0.6667 0.6667 0.4387", "Hf": "0.3333 0.3333 0.3741", "Cl": "0.0000 0.0000 0.5677; 0.3333 0.3333 0.6904", "Cd": "0.6667 0.6667 0.6290"}}, "run_times": ["r²SCAN+rVV10 relaxation in VASP, 15 runs (3 to 6 atoms): 48 to 537 s each on 8 vCPUs (AMD EPYC, Intel Xeon).", "r²SCAN+rVV10 relaxation in VASP, 6 runs (6 atoms): 377 to 549 s each on 16 vCPUs (AMD EPYC, Intel Xeon).", "r²SCAN+rVV10 single point and bands in VASP, 2 runs (6 atoms): 181 to 194 s each on 16 vCPUs (Intel Xeon).", "r²SCAN+rVV10 single points in VASP, 3 runs (6 atoms): 299 to 835 s each on 8 vCPUs (AMD EPYC, Intel Xeon).", "rev-vdW-DF2 relaxation in VASP, 18 runs (3 to 6 atoms): 30 to 673 s each on 8 vCPUs (AMD EPYC, Intel Xeon).", "rev-vdW-DF2 single point and bands in VASP, 2 runs (6 atoms): 284 to 298 s each on 8 vCPUs (AMD EPYC).", "rev-vdW-DF2 single point and bands with spin–orbit coupling in VASP, 2 runs (6 atoms): 585 to 1,217 s each on 16 vCPUs (Intel Xeon).", "rev-vdW-DF2 single points in VASP, 2 runs (6 atoms): 402 to 547 s each on 8 vCPUs (AMD EPYC).", "optB86b-vdW relaxation in VASP, 18 runs (3 to 6 atoms): 29 to 722 s each on 8 vCPUs (AMD EPYC, Intel Xeon).", "optB86b-vdW single point and bands in VASP, 2 runs (6 atoms): 152 to 189 s each on 8 vCPUs (AMD EPYC, Intel Xeon).", "optB86b-vdW single points in VASP, 2 runs (6 atoms): 402 to 463 s each on 8 vCPUs (AMD EPYC).", "LDA relaxation in VASP, 18 runs (3 to 6 atoms): 19 to 798 s each on 8 vCPUs (AMD EPYC, Intel Xeon).", "LDA single point and bands in VASP, 2 runs (6 atoms): 90 to 119 s each on 8 vCPUs (AMD EPYC).", "LDA single points in VASP, 2 runs (6 atoms): 195 to 203 s each on 8 vCPUs (AMD EPYC).", "HSE06-D3(BJ) single point in VASP, 4 runs (6 atoms): 1,537 to 1,791 s each on 32 vCPUs (AMD EPYC, Intel Xeon).", "r²SCAN+rVV10 single points with spin in VASP, 2 runs (6 atoms): 299 to 525 s each on 8 vCPUs (AMD EPYC).", "r²SCAN+rVV10 single points of the layers, together and alone, in VASP, 2 runs (6 atoms): 270 to 372 s each on 8 vCPUs (AMD EPYC).", "RPA single point on PBEsol's orbitals in VASP, 3 runs (6 atoms): 2,041 to 3,711 s each on 32 vCPUs (AMD EPYC)."]}